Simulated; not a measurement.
{"formula": "EuBiW2O9", "space_group": "Pnma", "property": "a calculation that gave no result", "of": "relaxed structure and ground state", "method": {"name": "vdW-DF3-opt2", "program": "VASP 6.6.1", "in_general": "The crystal is relaxed with density functional theory in VASP, a plane-wave PAW code, using vdW-DF3-opt2, a nonlocal van der Waals functional, with spin. DFT starts from a learned potential's guess (PET-MAD or PET-OMat) where that lies near the starting structure, and from the starting structure too where the guess goes far. A few collinear magnetic orders are tried wherever a moment survives, and the relaxation keeps the starting symmetry unless such an order lowers it. All this is at 0 K, for perfectly ordered crystals, without zero-point energy, spin–orbit coupling or a Hubbard U. VASP gives the energies, forces and stresses, and our own optimiser moves the atoms and the cell, with the stress corrected for the finite cutoff."}, "notes": ["Its times may leave out other runs that it had begun."], "structure": {"relaxed_in": null, "starting_structure": "a measured one from the Crystallography Open Database", "before_relaxation": {"space_group": "Pnma", "cell": {"a": 32.295, "b": 5.652, "c": 3.985}, "sites": [["Eu", "4c", 0.1667, 0.25, 0.2364], ["Bi", "4c", 0.0276, 0.25, 0.794], ["W", "4c", 0.294, 0.25, 0.3002], ["W", "4c", 0.422, 0.25, 0.7976], ["O", "4c", 0.2414, 0.25, 0.226], ["O", "4c", 0.2984, 0.25, 0.742], ["O", "4c", 0.4269, 0.25, 0.243], ["O", "8d", 0.0281, 0.5237, 0.2357], ["O", "8d", 0.1114, 0.5047, 0.2329], ["O", "8d", 0.1788, 0.0254, 0.7294]]}}, "notes_on_the_results": {"notes": ["It was stopped before it finished."]}, "run_times": {"this_calculation": ["The learned potential PET-OMat, first guess at the structure, which DFT may not use (52 atoms): 15 s on 4 vCPUs (AMD EPYC).", "VASP, vdW-DF3-opt2 single point, 2 runs (52 atoms, 18 k-points, spin-polarised, light settings): 49 min to 3.4 h each on 32 vCPUs.", "The learned potential PET-OMat, finite-difference Hessian to precondition DFT's relaxation, 3 runs (52 atoms): 16 to 19 s each on 4 vCPUs (AMD EPYC), summing to 52 s.", "VASP, vdW-DF3-opt2 relaxation, unfinished, 2 runs (52 atoms, 36 k-points, spin-polarised): 5.0 h each on 32 vCPUs (Intel Xeon).", "VASP, vdW-DF3-opt2 relaxation (52 atoms, 20 k-points, spin-polarised, 7 steps): 6.9 h on 32 vCPUs (Intel Xeon).", "Together these used 675 vCPU-hours."]}}